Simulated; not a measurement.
{"formula": "Cs4CoCl6", "space_group": "Cc", "property": "magnetic ground state among collinear orders", "method": {"name": "r²SCAN+U+rVV10 (U = 2.3 eV on Co)", "program": "dft", "known_error": "On oxides and halides with a U in our tests, it told rightly whether a magnet has a net moment or is an antiferromagnet in 158 of 184, missed measured ordered moments by 0.3 μB on average, and gave an order to 10 of 11 that really have none. Its competing phases and elements may have used any of our builds. Put on one zero, their energies agreed within 0.13 meV per atom in nine of ten, but about one magnetic run in fifty ended in another state."}, "notes": ["The moments are spins alone, and a site's is that within a sphere whose radius is about 0.4 of its atom's shortest bond.", "A label such as Cl2 counts that element's sites, in the structure's order.", "In our tests on five chlorides and bromides, the gap in r²SCAN with a U was up to 1.5 eV too narrow."], "caution": "Some of these results are doubtful; see the notes after them.", "structure": {"cell": {"a": 13.837, "b": 6.943, "c": 17.281, "beta": 103.63}, "sites": [["Cs", "4a", 0, 0.2449, 0], ["Cs", "4a", 0.0022, 0.2341, 0.3221], ["Cs", "4a", 0.1647, 0.2452, 0.7091], ["Cs", "4a", 0.3282, 0.2403, 0.0691], ["Co", "4a", 0.2932, 0.2522, 0.3082], ["Cl", "4a", 0.0453, 0.2589, 0.5196], ["Cl", "4a", 0.1685, 0.2561, 0.1941], ["Cl", "4a", 0.2627, -0.0095, 0.8856], ["Cl", "4a", 0.2917, 0.5206, 0.3808], ["Cl", "4a", 0.365, 0.2659, 0.6329], ["Cl", "4a", 0.4477, 0.2275, 0.2826]], "relaxed_in": "r²SCAN+U+rVV10 (U = 2.3 eV on Co)", "starting_structure": "a calculated one from the Alexandria database"}, "values": {"magnetic_order": "ferromagnetic", "kind_of_order_is_decided_in_this_method": false, "net_moment_μB_per_formula_unit": 3.0, "magnetisation_T": 0.087, "site_moments_μB": {"Co": 2.56, "Cl2": 0.04, "Cl3": 0.05, "Cl4": 0.05, "Cl6": 0.04}, "list_of_orders": [{"order": "spins opposed in all of the Co–Co pairs at 6.94 Å, all at 7.74 Å and half at 9.30 Å", "energy_meV_per_magnetic_atom": -0.8}, {"order": "spins opposed in all of the Co–Co pairs at 6.94 Å, none at 7.74 Å and half at 9.30 Å", "energy_meV_per_magnetic_atom": -0.8}, {"order": "spins opposed in all of the Co–Co pairs at 6.94 Å, half at 7.74 Å and all at 9.30 Å", "energy_meV_per_magnetic_atom": -0.8}, {"order": "spins opposed in all of the Co–Co pairs at 6.94 Å, half at 7.74 Å and none at 9.30 Å", "energy_meV_per_magnetic_atom": -0.8}, {"order": "parallel spins", "energy_meV_per_magnetic_atom": 0}]}, "ground_state": {"method": "r²SCAN+U+rVV10", "program": "dft", "energy_above_hull_meV_per_atom": 66}, "notes_on_the_results": {"notes": ["By their coarse meshes of k-points, the list's energies can be several meV off.", "The lowest orders that were compared lie within 1 meV per magnetic atom of each other, so in this method the crystal would order only below about 10 K, if at all, unless other pairs of spins couple more strongly.", "The crystal's relaxation moved far from the starting structure.", "The magnetic order is undecided, since the lowest states are too close to rank with confidence. One of them has opposed spins and no net moment, and the values are for another.", "No state is clearly lower than this one, of those found from 16 collinear starts. The list's distances and energies, per Co, are from rougher runs with fewer k-points, on the structure relaxed from parallel spins. With the full k-points, and relaxed only where that promised a gain, the best other state lies 0.8 meV per Co lower. That is so slight that parallel spins are shown by convention. The list leaves out further states, from 0.0 up.", "The electrons with a U may settle in several states, and this is the lowest that a search found in this cell."]}}